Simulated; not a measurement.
{"formula": "Sm3GaO6", "space_group": "Cmc2_1", "property": "orbital make-up of the electronic states", "method": {"name": "r²SCAN, with Löwdin's projections of the states", "program": "our DFT code", "known_error": "In our tests on 61 crystals, our DFT code and VASP agreed within 0.05 eV on a centre and 1 point on a share nine times in ten, but another choice of orbitals often changes a share by 10 to 60% of itself, and typically moves a centre by 0.1 eV, or by 0.3 for an early metal's d and 0.7 for a metal's p."}, "notes": ["Our DFT code projects the states on free atoms' orbitals, made orthogonal by Löwdin's method, and our own script averages over energy, so counts and shares are approximate.", "A shell's centre is the mean energy of the middle 80% of its filled states, over all its element's atoms, and its marks are the means around their 10% and 90% points. Its count includes its share of the bonds, so a formally empty shell has one too.", "What a shell has below the lowest energy that is counted, as in the 2s bands of N, O and F, is left out, so its count can be short.", "Energies are from the valence-band top, and states are counted down to −12 eV, or −17 for Ga 4s. A shell may have gaps between its marks, so its centre is a mean and needn't be a level. Weight in a distant band can pull a mark far out, and the centre too.", "The shares of the highest filled and the lowest empty state are means over any states that are degenerate with them. Those within 0.3 eV can differ, since a flatter band nearby can outweigh that state.", "The d shell of Sm is wide enough to take in part of the neighbours' states, so its weight in the filled states can be too high.", "The remaining notes are on the crystal's structure and ground state.", "Sm is calculated as trivalent, with its 4f electrons held in the core, so their moment and levels are left out. Its PAW file is pslibrary's, regenerated with an added f projector that was set by agreement with VASP.", "Sm's empty 4f level may really lie below the conduction band, and narrow the gap.", "The gap in r²SCAN is usually too narrow, unless a real 4f level lies inside it."], "caution": "Some of these results are doubtful; see the notes after them.", "values": {"filled_shells": {"Sm 5d": {"electrons_per_atom": 1.2, "centre_eV": -2.15, "lower_mark_eV": -3.5, "upper_mark_eV": -0.9}, "Ga 4s": {"electrons_per_atom": 0.6, "centre_eV": -5.36, "lower_mark_eV": -12.6, "upper_mark_eV": -4.1}, "Ga 4p": {"electrons_per_atom": 0.8, "centre_eV": -2.89, "lower_mark_eV": -3.5, "upper_mark_eV": -1.6}, "O 2p": {"electrons_per_atom": 4.9, "centre_eV": -1.61, "lower_mark_eV": -3.4, "upper_mark_eV": -0.5}}, "shares_within_0.3_eV_of_the_valence_band_top_percent": {"O 2p": 94, "Sm 5d": 3, "the rest": 3}, "shares_within_0.3_eV_of_the_conduction_band_bottom_percent": {"Ga 4s": 14, "O 2p": 13, "Sm 5d": 9, "Ga 4p": 2, "the rest": 62}, "shares_of_the_highest_filled_state_percent": {"O 2p": 95, "Sm 5d": 2, "the rest": 3}, "shares_of_the_lowest_empty_state_percent": {"Ga 4s": 14, "O 2p": 10, "Sm 5d": 5, "Ga 4p": 2, "the rest": 69}}, "structure": {"cell": {"a": 9.072, "b": 11.37, "c": 5.527}, "sites": [["Sm", "4a", 0, 0.1034, 0], ["Sm", "8b", 0.1928, 0.3942, 0.0454], ["Ga", "4a", 0, 0.3077, 0.5782], ["O", "4a", 0, 0.2845, 0.2488], ["O", "4a", 0, 0.4591, 0.7121], ["O", "8b", 0.1554, 0.2386, 0.7489], ["O", "8b", 0.1597, 0.0142, 0.2742]], "relaxed_in": "r²SCAN", "starting_structure": "a measured one from the Crystallography Open Database"}, "ground_state": {"method": "r²SCAN", "program": "our DFT code", "energy_above_hull_meV_per_atom": 0, "magnetic_order_without_4f_moments": "none"}, "notes_on_the_results": {"notes": ["The rest of the states lies in shells that aren't named, such as most elements' outer s, or in no orbital, as between the atoms. At the conduction-band bottom it is so large that the named shells are a poor description. Most metals' empty p shells aren't projected on, so their neighbours' counts and shares take in part of that weight."]}, "run_times": {"this_property": ["Our DFT code, r²SCAN single point with density of states (20 atoms, 80 k-points, 640-point k-mesh for the density of states): 66 s on 16 vCPUs (AMD EPYC)."]}}